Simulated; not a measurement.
{"formula": "AgMgSn2Se4", "space_group": "P2/m", "property": "Mössbauer parameters", "of": {"nucleus": "119Sn"}, "method": {"name": "r²SCAN", "program": "dft", "known_error": "In our tests its isomer shifts missed 27 measured ones by 0.12 mm/s on average, and its splittings were typically a quarter off, and too large for tin(II)."}, "notes": ["The parameters are for atoms at rest. Velocities are for the γ ray of 23.87 keV. The splitting has the sign of eQVzz, for the excited level's tabulated quadrupole moment Q of −132 mb (Stone, IAEA, INDC(NDS)-0833, 2021). A site's number counts its element's sites in the structure's order.", "The isomer shift is against CaSnO₃ or SnO₂, from the density at the nucleus by a straight line that is fitted to the measured shifts of 27 sites. How well it ranks similar crystals hasn't been tested.", "Spin–orbit coupling is left out, which can move the gradients at and beside Sn. In our tests it moved some heavy elements' by next to nothing, and Bi's in Bi₂Se₃ by over half."], "structure": {"cell": {"a": 6.964, "b": 4.047, "c": 7.099, "beta": 109.31}, "sites": [["Ag", "1a", 0, 0, 0], ["Mg", "1f", 0, 0.5, 0.5], ["Sn", "1e", 0.5, 0.5, 0], ["Sn", "1g", 0.5, 0, 0.5], ["Se", "2m", 0.2308, 0, 0.7326], ["Se", "2n", 0.2365, 0.5, 0.2567]], "relaxed_in": "r²SCAN", "starting_structure": "a calculated one from the Alexandria database"}, "values": {"sites": {"Sn1": {"isomer_shift_mm_per_s": 3.89, "quadrupole_splitting_mm_per_s": -0.07, "Vzz_1e21_V_per_m2": 0.84, "asymmetry": 0.19, "Vzz_axis": "along a"}, "Sn2": {"isomer_shift_mm_per_s": 2.97, "quadrupole_splitting_mm_per_s": -0.04, "Vzz_1e21_V_per_m2": 0.44, "asymmetry": 0.21, "Vzz_axis": "at 82° to its shortest bond (to Se)"}}, "mean_isomer_shift_mm_per_s": 3.43}, "ground_state": {"method": "r²SCAN", "program": "dft", "energy_above_hull_meV_per_atom": 48, "magnetic_order": "none"}, "notes_on_the_results": {"notes": ["At Sn2, a coarser mesh of k-points changes the quadrupole splitting by 0.01 mm/s.", "By Löwdin's projections, Sn1's valence shell holds 1.92 s and 1.63 p electrons, of which the p orbital along the axis of Vzz holds 0.54 electrons, and the two across it 0.54 each on average; Sn2's valence shell holds 1.69 s and 1.88 p electrons, of which the p orbital along the axis of Vzz holds 0.62 electrons, and the two across it 0.63 each on average. These counts move charge from anions to cations, so they compare only between sites with like neighbours, and to about 0.03 electron. In our tests an imbalance of under 0.2 electron followed the gradient poorly. In a few test crystals an s electron was worth about +3.6 mm/s of shift, and a p electron −0.4."]}, "run_times": {"this_property": ["r²SCAN single point with electric field gradients, 2 runs (8 atoms): 16 s (1,008 k-points) and 28 s (2,000 k-points) on 16 vCPUs (AMD EPYC).", "r²SCAN single point (8 atoms, 432 k-points): 13 s on 16 vCPUs (AMD EPYC).", "Together these used 15 vCPU-minutes."]}}